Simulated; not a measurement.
{"formula": "AgAu3S2", "space_group": "R-3m", "property": "orbital make-up of the electronic states", "method": {"name": "r²SCAN+rVV10, with Löwdin's projections of the states", "program": "our DFT code", "known_error": "In our tests on 61 crystals, our DFT code and VASP agreed within 0.05 eV on a centre and 1 point on a share nine times in ten, but another choice of orbitals often changes a share by 10 to 60% of itself, and typically moves a centre by 0.1 eV, or by 0.3 for an early metal's d and 0.7 for a metal's p."}, "notes": ["Our DFT code projects the states on free atoms' orbitals, made orthogonal by Löwdin's method, and our own script averages over energy, so counts and shares are approximate.", "A shell's centre is the mean energy of the middle 80% of its filled states, over all its element's atoms, and its marks are the means around their 10% and 90% points. Its count includes its share of the bonds, so a formally empty shell has one too.", "Energies are from the valence-band top, and states are counted down to −12 eV, or −17 for S 3p. A shell may have gaps between its marks, so its centre is a mean and needn't be a level. Weight in a distant band can pull a mark far out, and the centre too.", "The shares of the highest filled and the lowest empty state are means over any states that are degenerate with them. Those within 0.3 eV can differ, since a flatter band nearby can outweigh that state.", "These states are calculated without spin–orbit coupling, which would split Au 5d.", "The remaining notes are on the crystal's structure and ground state.", "r²SCAN+rVV10 puts Cu's and Ag's filled d levels too high, so such a compound's gap is typically 0.6 to 1.1 eV too narrow, and can close.", "With spin–orbit coupling a gap in r²SCAN+rVV10 is usually too narrow, so it needn't be nearer the real one than the gap without."], "caution": "Some of these results are doubtful; see the notes after them.", "values": {"filled_shells": {"Ag 4d": {"electrons_per_atom": 9.8, "centre_eV": -3.38, "lower_mark_eV": -4.6, "upper_mark_eV": -2.0}, "Au 5d": {"electrons_per_atom": 9.6, "centre_eV": -3.1, "lower_mark_eV": -5.3, "upper_mark_eV": -1.6}, "S 3p": {"electrons_per_atom": 4.7, "centre_eV": -3.85, "lower_mark_eV": -6.6, "upper_mark_eV": -0.7}}, "shares_within_0.3_eV_of_the_valence_band_top_percent": {"Au 5d": 38, "S 3p": 29, "Ag 4d": 10, "the rest": 23}, "shares_within_0.3_eV_of_the_conduction_band_bottom_percent": {"Au 5d": 8, "S 3p": 6, "Ag 4d": 1, "the rest": 85}, "shares_of_the_highest_filled_state_percent": {"Au 5d": 45, "S 3p": 25, "Ag 4d": 5, "the rest": 26}, "shares_of_the_lowest_empty_state_percent": {"Au 5d": 8, "S 3p": 3, "Ag 4d": 1, "the rest": 88}}, "structure": {"cell": {"a": 6.432, "c": 11.387}, "sites": [["Ag", "3a", 0, 0, 0], ["Au", "9e", 0.5, 0, 0], ["S", "6c", 0, 0, 0.2143]], "relaxed_in": "r²SCAN+rVV10", "starting_structure": "a calculated one, made by putting other elements into a structure from the Materials Project or the Crystallography Open Database and relaxing it with the learned potential PET-OMat"}, "ground_state": {"method": "r²SCAN+rVV10", "program": "our DFT code", "energy_above_hull_meV_per_atom": 34, "magnetic_order": "none"}, "notes_on_the_results": {"notes": ["The rest of the states lies in shells that aren't named, such as most elements' outer s, or in no orbital, as between the atoms. At the conduction-band bottom it is so large that the named shells are a poor description. Most metals' empty p shells aren't projected on, so their neighbours' counts and shares take in part of that weight.", "The remaining notes are on the crystal's structure and ground state.", "The crystal's relaxation moved far from the starting structure."]}, "run_times": {"this_property": ["Our DFT code, r²SCAN+rVV10 single point with density of states (6 atoms, 5×5×5 k-mesh, 11×11×11 k-mesh for the density of states): 8 s on 16 vCPUs (AMD EPYC)."]}}